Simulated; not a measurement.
{"fragment": "Hacac", "formula": "C5H8O2", "abbreviations": {"Hacac": "acetylacetone (enol), C5H8O2"}, "face": "Ru(0001)", "about": "Part of a network of reactions for the thermal atomic layer deposition of Ru on itself. The slab was cut from the crystal at rev-vdW-DF2's lattice (a = 2.711, c = 4.276 Å), and is 6.4 Å thick, with its lowest 50% of atoms held. In rev-vdW-DF2's tests of this slab with Cl, CO and an adatom, a finer k-mesh than the energies' moved an energy of adsorption by up to 0.01 eV (0.5%), a wider cell (where the site was the same) by 0.01 eV (0.6%), and more held layers by 0.07 eV (3.3%), where the percentages are of those energies' mean size.", "method": "Plane-wave PAW DFT. rev-vdW-DF2 made the structures and vibrations, from starts that learned potentials proposed, and r²SCAN+rVV10, optB88-vdW and RPBE are single points on those structures. optB88-vdW is close kin to rev-vdW-DF2, so their agreement shows little, and RPBE has no dispersion, so it binds large fragments too weakly. A star marks what is adsorbed. Each fragment is alone in its cell on a clean face, where a film that grows is crowded and rough. Energies are electronic, with no zero-point energy unless they say so. The slab is Ru64, with its lowest 32 atoms held, in a cell of 1.02 nm² by 25 Å, with a dipole correction. Its k-mesh is 2×2 shifted for structures and 3×3 shifted for energies, which are extrapolated from a Gaussian smearing of 0.2 eV. Each energy had a search for lower electronic states. rev-vdW-DF2's also tested for a magnet, and the other methods have spin only where it found one. Free molecules and solids were relaxed in rev-vdW-DF2 too, in cells and meshes of their own, and each method has one cutoff for them and the slab. Atoms count as bonded within 1.22 times the sum of their covalent radii plus 0.1 Å, and hollows of different stacking aren't told apart. Wavenumbers are with the slab held still, so by the reduced mass the stretch of a bond to one of its atoms is too low, by up to about half where that atom is much the lighter.", "search": "The learned potential PET-MAD relaxed 64 starts, which were made by docking it at random sites. It then tried 32 changes to the lowest. Another learned potential relaxed 96 more starts. DFT relaxed 5 of the proposed structures.", "known_errors": ["Against 9 binding energies of H, O and small molecules on Ru, Rh and Ir, derived from measurements, the mean absolute error was 0.33 eV (29% of the mean size) in rev-vdW-DF2, 0.49 (43%) in r²SCAN+rVV10, 0.33 (29%) in optB88-vdW and 0.29 (25%) in RPBE. In rev-vdW-DF2, all of them were too strong. RPBE's error is mostly that of NH₃ and two alkanes, which it binds too weakly or not at all. In rev-vdW-DF2, 7 differences between them of over 0.2 eV (0.61 on average) were 25% off, and 100% had the right sign. So rev-vdW-DF2 missed our pass mark (0.2 eV and 25%, with differences under 50% off and 85% right in sign). Trends between faces are barely tested. No measured case had a halogen, a precursor or a large ligand, or was on Mo or a compound.", "A random 75 early fragments were searched again, about three times as hard and from another seed. In rev-vdW-DF2 that found a state over 0.1 eV lower (3% of a mean formation energy) in 6 of them, by at most 0.8 eV. The larger ones among them had had about 50 to 65 starts on PET-MAD, where later ones have 112."], "adsorption_energy_eV": {"reaction": "Hacac(g) → Hacac*", "rev-vdW-DF2": -1.78, "r²SCAN+rVV10": -2.17, "optB88-vdW": -1.73, "RPBE": 0.16, "range": "2.33 eV, 160% of their mean size (0.44 eV without RPBE)", "signs": "differ, but only by RPBE's"}, "formation_energy_eV": {"reaction": "5 CH4(g) + 2 H2O(g) → Hacac* + 8 H2(g)", "rev-vdW-DF2": 3.52, "r²SCAN+rVV10": 3.85, "optB88-vdW": 3.49, "RPBE": 6.28, "range": "2.79 eV, 65% of their mean size (0.36 eV without RPBE)", "signs": "agree"}, "desorption": {"about": "Whole, by detailed balance with an ideal gas, assuming that every collision sticks with no barrier, on 15 sites a nm². It may react sooner. The adsorbate's atoms vibrate harmonically on a rigid slab, with imaginary modes and those under 50 cm⁻¹ raised to that, which understates the entropy of what is loosely bound.", "°C": [200, 300, 400], "rev-vdW-DF2_zero_point_change_on_adsorbing_eV": -0.03, "free_energy_of_adsorption_at_10_Pa_eV": {"rev-vdW-DF2": [-0.3, 0.01, 0.32], "r²SCAN+rVV10": [-0.69, -0.37, -0.06], "optB88-vdW": [-0.25, 0.06, 0.37]}, "log10_rate_constant_per_s": {"rev-vdW-DF2": [0.7, 4.0, 6.2], "r²SCAN+rVV10": [-3.4, 0.6, 3.4], "optB88-vdW": [1.2, 4.4, 6.6], "range": [4.6, 3.8, 3.2]}, "unbound_at_this_structure_or_too_weakly_bound_for_a_rate_in": ["RPBE"]}, "in_rev-vdW-DF2": {"bonded": "C to 1 Ru (×3); O to 1 Ru (×2)", "bonds_to_the_slab_Å": {"C5–Ru(s)": [2.25], "O6–Ru(s)": [2.05], "C7–Ru(s)": [2.25], "C9–Ru(s)": [2.19], "O14–Ru(s)": [2.29]}, "own_bonds_Å": {"C1–C5": 1.52, "C5–O6": 1.4, "C5–C7": 1.47, "C7–C9": 1.44, "C9–C10": 1.5, "C9–O14": 1.43}, "bader_charge_e": -0.66, "bader_charges_e": {"C1": 0.03, "C5": 0.41, "O6": -1.03, "C7": -0.12, "C9": 0.34, "C10": 0.03, "O14": -1.06}, "work_function_eV": {"clean": 5.3, "with_it": 4.51}, "d_band_centre_of_the_bonded_atoms_when_clean_eV": -1.46, "largest_move_of_a_slab_atom_Å": 0.11, "wavenumbers_cm-1": "75 106 115 165 176 237 244 256 274 300 332 369 400 440 491 564 616 759 809 852 915 970 974 985 1003 1043 1123 1176 1211 1340 1341 1353 1375 1410 1415 1419 1447 2692 2812 2895 2927 2982 3007 3020 3032", "poses_and_their_eV_above_it_on_the_structures_mesh": [["C to 1 Ru (×3); O to 1 Ru (×2)", 0.0], ["C to 1 Ru (×4); H to 1 Ru; O to 1 Ru (×2)", 0.03], ["O to 1 Ru (×2); C to 1 Ru (×2)", 0.06], ["C to 1 Ru (×3); O to 2 Ru; O to 1 Ru", 0.1], ["C to 1 Ru (×2); O to 1 Ru (×2); C to 2 Ru", 0.2]], "structure_Å": "C1 0.00 0.00 3.13; H2 0.79 0.76 3.16; H3 -0.08 -0.47 4.13; H4 -0.96 0.49 2.90; C5 0.31 -1.07 2.10; O6 -0.71 -2.02 1.99; C7 1.64 -1.69 2.16; H8 2.45 -1.07 2.57; C9 1.90 -3.10 2.15; C10 3.10 -3.68 2.85; H11 2.86 -3.87 3.91; H12 3.97 -3.01 2.78; H13 3.40 -4.66 2.41; O14 0.82 -4.02 2.20; H15 0.00 -3.41 2.25; Ru(s) 0.60 -0.11 0.10; Ru(s) -0.78 -2.38 -0.03; Ru(s) 2.06 -2.42 0.08; Ru(s) 0.64 -4.76 0.05"}, "run_times": ["a search for a fragment's poses with the learned potential PET-MAD (79 atoms): 213 s on 16 vCPUs (AMD EPYC).", "relaxations with a learned potential, and not DFT (79 atoms): 15 s on one shared H100.", "rev-vdW-DF2 relaxation of a slab, 6 runs (64 to 79 atoms): 29 to 108 s each on 16 vCPUs (AMD EPYC).", "rev-vdW-DF2 single point on a slab, with a search for lower electronic states, 4 runs (64 to 79 atoms): 18 to 319 s each on 16 vCPUs (AMD EPYC).", "r²SCAN+rVV10 single point on a slab, with a search for lower electronic states, 2 runs (64 to 79 atoms): 115 to 128 s each on 16 vCPUs (AMD EPYC).", "optB88-vdW single point on a slab, with a search for lower electronic states, 2 runs (64 to 79 atoms): 35 to 48 s each on 16 vCPUs (AMD EPYC).", "RPBE single point on a slab, with a search for lower electronic states, 2 runs (64 to 79 atoms): 31 to 41 s each on 16 vCPUs (AMD EPYC).", "rev-vdW-DF2 force constants of an adsorbate by finite differences in the DFT code, 3 runs (79 atoms): 413 to 618 s each on 16 vCPUs (AMD EPYC)."]}